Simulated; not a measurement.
{"material": "Ni₃Si on 6H-SiC(000-1)", "family": "contacts to silicon carbide", "design": {"semiconductor": "6H-SiC", "face": "(000-1)", "contact": "Ni3Si"}, "name": "Ni₃Si on 6H-SiC(000-1)", "semiconductor": "6H-SiC", "semiconductor_face": "(000-1)", "contact": "Ni3Si", "contact_structure": "Cu₃Au type", "contact_space_group": "Pm-3m", "spin": "none, so any magnetic order is left out", "terminating_element": null, "segregated_element": null, "method": "Periodic cells of alternating semiconductor and contact, each with two interfaces and its own orientation of the contact, which takes the strain. The learned potential PET-MAD chose each cell's endings and arrangement. Our DFT code then relaxed all but the semiconductor's middle in r²SCAN (PAW, 480 eV). A barrier joins r²SCAN's Fermi level to the bulk's HSE06 band edges through the electrostatic potential in that middle, with spin–orbit coupling in the valence edge. It is the named face's, and the interface energy is the mean of that face's and the opposite one's. The interface energy is against the bulk semiconductor and the strained contact, whose strain energy is the learned potential's, at the chemical potentials given, which are in the middle of any range that is left free, and against the pure element for any added atoms. That with no reservoir has each cell at the potentials that favour it least, of those that the two crystals allow. A relaxation has settled once its forces are under 0.12 eV/Å and the next step promises under 0.03 eV, or once they are under 0.35 eV/Å and two steps have gained under 0.03 eV.", "check_against_measurements": {"summary": "This method failed its comparison with measurements on such contacts. Against 8 published barriers of cleanly laid or reacted contacts on bare 6H-SiC, it was 0.39 eV off (root mean square), and 0.18 eV too high on average. Seven more, on oxygen-covered 3C-SiC, were 0.71 eV too low. Over all 15, the difference between two contacts was 0.51 eV off, which is worse than the 0.41 eV of predicting none, and had the right sign in only 12 of 23 pairs that differ by 0.2 eV or more. Most compounds, and interface energies, are unchecked. The calculated gaps are 0.11 to 0.14 eV under the measured ones in Hara's thesis (Kyoto University). So these values are this method's, and aren't known to be a real contact's.", "properties": {}}, "notes": ["with one cell, the barrier is that of the arrangement found, and another search could give a different one", "on this polar face the barrier is rough, as the potential's slope in the semiconductor's middle is followed in a straight line to the face", "every interface is clean and at 0 K; the search lets the outer 3 to 4 Å of each crystal mix, which for a reactive metal can take up most or all of the contact, as that may be only 11 Å thick", "the search is short and can miss the lowest arrangement, and the barriers have no image lowering or band bending", "the k-mesh is shifted to leave out the zone's centre, so states at a band's very edge aren't sampled; a negative barrier means that the Fermi level lies in the band, and its size is rough", "VASP supplied the band edges' small steps from the k-mesh to the true extrema, and the spin–orbit shift", "the search could add or remove outer atoms, so the element that meets the contact needn't be the one that usually ends this face"], "electron_barrier_eV": 0.92, "hole_barrier_eV": 1.99, "hse06_band_gap_eV": 2.91, "interface_energy_J_per_m2": 1.59, "interface_energy_with_no_reservoir_J_per_m2": 2.0, "values_are": "means over the cells", "cells_without_a_result": 0, "barrier_standard_error_eV": 0.27, "barrier_standard_error_is": "from the 0.27 eV by which such a contact's cells usually scatter", "chemical_potentials_against_the_elements_eV": {"Si": -0.36, "C": -0.36, "Ni": -0.46}, "cells": [{"contact_face": "(111)", "contact_strains_percent": [-4.1, -4.1], "area_angstrom2": 57.4, "formula": "C63Ni59Si91", "electron_barrier_eV": 0.92, "hole_barrier_eV": 1.99, "interface_energy_J_per_m2": 1.59, "rough_electron_barrier_at_the_opposite_face_eV": 1.52, "k_mesh": [4, 4, 1], "largest_force_eV_per_angstrom": 0.096, "relaxation_settled": true, "thickest_mixed_layer_angstrom": 0.6, "contact_atoms": 78, "contact_atoms_over_3.6_angstrom_from_the_semiconductors": 46, "structure_from_the_learned_potential": {"lattice_angstrom": [[6.153, 5.329, 0.0], [-7.692, 2.664, 0.0], [1.503, -0.85, 38.751]], "species": ["Si", "Si", "Ni", "Si", "Ni", "Ni", "Ni", "Ni", "Ni", "Ni", "Ni", "Ni", "Si", "Si", "Si", "Si", "Ni", "Ni", "Ni", "Ni", "Ni", "Ni", "Ni", "Ni", "Si", "Si", "Si", "Si", "Si", "Si", "Si", "C", "C", "C", "C", "C", "C", "C", "Si", "Si", "Si", "Si", "Si", "Si", "Si", "C", "C", "C", "C", "C", "C", "C", "Si", "Si", "Si", "Si", "Si", "Si", "Si", "C", "C", "C", "C", "C", "C", "C", "Si", "Si", "Si", "Si", "Si", "Si", "Si", "C", "C", "C", "C", "C", "C", "C", "Si", "Si", "Si", "Si", "Si", "Si", "Si", "C", "C", "C", "C", "C", "C", "C", "Si", "Si", "Si", "Si", "Si", "Si", "Si", "C", "C", "C", "C", "C", "C", "C", "Si", "Si", "Si", "Si", "Si", "Si", "Si", "C", "C", "C", "C", "C", "C", "C", "Si", "Si", "Si", "Si", "Si", "Si", "Si", "C", "C", "C", "C", "C", "C", "C", "Si", "Si", "Si", "Si", "Si", "Si", "Si", "C", "C", "C", "C", "C", "C", "C", "Si", "Si", "Si", "Si", "Si", "Si", "Si", "Ni", "Ni", "Ni", "Ni", "Ni", "Ni", "Si", "Si", "Ni", "Ni", "Ni", "Ni", "Ni", "Ni", "Ni", "Ni", "Ni", "Si", "Si", "Si", "Si", "Si", "Si", "Ni", "Ni", "Ni", "Ni", "Ni", "Ni", "Ni", "Ni", "Ni", "Si", "Si", "Si", "Ni", "Ni", "Ni", "Ni", "Ni", "Ni", "Ni", "Ni", "Ni", "Si", "Si", "Si", "Ni", "Ni", "Ni", "Ni", "Ni", "Ni", "Ni", "Ni", "Ni"], "cartesian_positions_angstrom": [[4.67, 4.726, -14.945], [-4.611, 2.963, -14.654], [-0.762, 1.623, -14.869], [0.005, 3.847, -14.759], [2.326, 4.286, -14.864], [1.528, 2.061, -14.856], [-3.843, 5.168, -14.835], [-1.54, 5.64, -14.81], [-2.321, 3.418, -14.81], [-3.064, 1.179, -14.835], [0.792, 6.07, -14.694], [-6.894, 2.536, -14.701], [3.234, 5.172, -12.908], [2.445, 2.775, -12.899], [-2.051, 2.208, -12.877], [-0.523, 6.498, -12.801], [-1.332, 4.381, -12.702], [-0.704, 0.31, -12.714], [0.195, 2.444, -12.696], [-2.991, 6.136, -12.682], [1.119, 4.644, -12.641], [-3.683, 3.9, -12.577], [-4.21, 1.593, -12.47], [-6.02, 3.26, -12.153], [4.644, 4.419, -10.48], [0.004, 1.794, -10.477], [-1.518, 4.441, -10.45], [-4.58, 4.427, -10.411], [1.494, 4.441, -10.415], [-3.128, 1.788, -10.373], [0.024, 7.118, -10.328], [-1.548, 0.887, -9.833], [3.073, 3.56, -9.816], [-6.15, 3.578, -9.76], [-1.525, 6.218, -9.763], [-3.057, 3.557, -9.744], [-0.01, 3.545, -9.737], [1.525, 6.206, -9.705], [-1.539, 0.888, -7.905], [3.078, 3.556, -7.899], [-1.537, 6.219, -7.872], [-6.151, 3.564, -7.864], [-0.004, 3.55, -7.866], [-3.072, 3.556, -7.859], [1.536, 6.214, -7.832], [-0.002, 0.007, -7.261], [1.544, 2.672, -7.25], [3.085, 5.326, -7.255], [-3.078, 5.336, -7.253], [-1.54, 2.656, -7.248], [-4.616, 2.671, -7.24], [-0.007, 5.326, -7.233], [-4.615, 2.668, -5.347], [-3.077, 5.332, -5.355], [-1.538, 2.66, -5.353], [-0.003, 5.328, -5.345], [-0.001, 0.003, -5.358], [1.542, 2.668, -5.354], [3.082, 5.327, -5.355], [-6.154, 3.555, -4.72], [3.078, 3.553, -4.719], [-3.075, 3.554, -4.72], [-1.54, 6.22, -4.72], [-1.538, 0.887, -4.719], [-0.0, 3.551, -4.719], [1.54, 6.216, -4.72], [-6.153, 3.553, -2.831], [3.077, 3.553, -2.831], [-3.077, 3.553, -2.831], [-1.538, 6.217, -2.831], [-1.538, 0.888, -2.831], [0.0, 3.553, -2.831], [1.538, 6.217, -2.831], [0.0, 1.776, -2.204], [1.538, 4.441, -2.204], [-4.615, 4.441, -2.204], [4.615, 4.441, -2.204], [-3.077, 1.776, -2.204], [-1.538, 4.441, -2.204], [0.0, 7.105, -2.204], [0.0, 1.776, -0.317], [1.538, 4.441, -0.317], [-4.615, 4.441, -0.317], [4.615, 4.441, -0.317], [-3.077, 1.776, -0.317], [-1.538, 4.441, -0.317], [0.0, 7.105, -0.317], [-4.615, 2.664, 0.307], [-3.077, 5.329, 0.307], [-1.538, 2.664, 0.307], [0.0, 5.329, 0.307], [0.0, 0.0, 0.307], [1.538, 2.664, 0.307], [3.077, 5.329, 0.307], [-4.615, 2.664, 2.2], [-3.077, 5.329, 2.2], [-1.538, 2.664, 2.2], [0.0, 5.329, 2.2], [0.0, 0.0, 2.2], [1.538, 2.664, 2.2], [3.077, 5.329, 2.2], [0.0, 1.776, 2.831], [1.538, 4.441, 2.831], [-4.615, 4.441, 2.831], [4.615, 4.441, 2.831], [-3.077, 1.776, 2.831], [-1.538, 4.441, 2.831], [0.0, 7.105, 2.831], [-0.001, 1.772, 4.717], [1.539, 4.44, 4.713], [-4.62, 4.438, 4.718], [4.616, 4.436, 4.716], [-3.074, 1.774, 4.717], [-1.538, 4.442, 4.717], [-0.001, 7.106, 4.718], [-6.16, 3.55, 5.359], [3.074, 3.551, 5.346], [-3.079, 3.553, 5.339], [-1.537, 6.221, 5.356], [-1.535, 0.878, 5.35], [0.003, 3.55, 5.339], [1.539, 6.216, 5.344], [-3.079, 3.552, 7.216], [0.008, 3.544, 7.217], [1.534, 6.213, 7.224], [3.074, 3.555, 7.227], [-1.531, 0.874, 7.236], [-1.538, 6.226, 7.244], [-6.163, 3.548, 7.249], [-1.535, 2.653, 7.819], [-3.08, 5.335, 7.845], [-0.003, 5.317, 7.852], [-4.619, 2.66, 7.85], [3.072, 5.334, 7.867], [1.546, 2.66, 7.874], [-0.0, -0.0, 7.942], [-1.532, 2.639, 9.68], [-3.068, 5.338, 9.721], [-4.612, 2.663, 9.728], [-0.017, 5.298, 9.732], [3.06, 5.352, 9.753], [1.558, 2.657, 9.765], [-0.0, -0.002, 9.888], [-3.058, 3.553, 10.281], [-0.002, 3.505, 10.347], [1.489, 6.22, 10.37], [3.095, 3.577, 10.378], [-1.533, 6.168, 10.423], [-1.586, 0.912, 10.448], [-6.097, 3.566, 10.46], [-2.669, 3.57, 12.102], [-0.228, 3.342, 12.214], [3.126, 3.804, 12.235], [1.246, 6.28, 12.237], [-1.538, 5.799, 12.312], [-5.736, 3.619, 12.347], [-1.902, 1.156, 12.372], [-3.983, 2.568, 13.518], [1.59, 2.886, 13.546], [4.88, 4.44, 13.568], [0.151, 4.93, 13.647], [-0.325, 7.28, 13.635], [2.666, 5.442, 13.653], [0.009, 1.195, 13.776], [-3.807, 4.852, 13.906], [-1.845, 1.614, 15.098], [-2.595, 5.679, 15.648], [1.311, 4.342, 15.682], [-3.292, 3.436, 15.712], [5.916, 5.223, 15.699], [2.023, 6.586, 15.732], [0.453, 2.155, 15.73], [-0.288, 6.067, 15.789], [2.76, 2.511, 15.806], [-1.036, 3.874, 15.674], [-5.634, 2.971, 15.748], [3.586, 4.781, 15.759], [-1.56, 6.563, 17.762], [1.505, 3.007, 17.799], [-3.106, 2.114, 17.742], [-0.004, 4.753, 17.786], [-4.618, 3.88, 17.823], [4.583, 5.687, 17.698], [-0.832, 2.554, 17.73], [0.744, 6.998, 17.803], [3.825, 3.451, 17.781], [-2.316, 4.357, 17.742], [0.742, 0.796, 17.778], [2.288, 5.228, 17.775], [-0.54, 1.24, 19.81], [1.011, 5.666, 19.842], [-3.612, 4.779, 19.824], [-0.541, 7.446, 19.818], [2.533, 3.899, 19.829], [-2.084, 3.01, 19.798], [-1.306, 5.231, 19.808], [1.763, 1.673, 19.829], [3.312, 6.12, 19.824], [4.845, 4.345, 19.796], [0.225, 3.451, 19.844], [-4.389, 2.548, 19.864], [-1.042, 3.902, 21.859], [-5.662, 3.0, 21.86], [3.569, 4.789, 21.857], [0.493, 2.131, 21.886], [2.05, 6.563, 21.964], [-2.58, 5.671, 21.844], [5.868, 5.235, 21.836], [1.284, 4.342, 21.923], [-3.347, 3.45, 21.872], [-1.812, 1.689, 21.87], [-0.254, 6.12, 21.869], [2.8, 2.558, 21.853]]}, "structure_relaxed_in_r2scan": {"lattice_angstrom": [[6.153, 5.329, 0.0], [-7.692, 2.664, 0.0], [1.515, -0.862, 38.783]], "species": ["Si", "Si", "Ni", "Si", "Ni", "Ni", "Ni", "Ni", "Ni", "Ni", "Ni", "Ni", "Si", "Si", "Si", "Si", "Ni", "Ni", "Ni", "Ni", "Ni", "Ni", "Ni", "Ni", "Si", "Si", "Si", "Si", "Si", "Si", "Si", "C", "C", "C", "C", "C", "C", "C", "Si", "Si", "Si", "Si", "Si", "Si", "Si", "C", "C", "C", "C", "C", "C", "C", "Si", "Si", "Si", "Si", "Si", "Si", "Si", "C", "C", "C", "C", "C", "C", "C", "Si", "Si", "Si", "Si", "Si", "Si", "Si", "C", "C", "C", "C", "C", "C", "C", "Si", "Si", "Si", "Si", "Si", "Si", "Si", "C", "C", "C", "C", "C", "C", "C", "Si", "Si", "Si", "Si", "Si", "Si", "Si", "C", "C", "C", "C", "C", "C", "C", "Si", "Si", "Si", "Si", "Si", "Si", "Si", "C", "C", "C", "C", "C", "C", "C", "Si", "Si", "Si", "Si", "Si", "Si", "Si", "C", "C", "C", "C", "C", "C", "C", "Si", "Si", "Si", "Si", "Si", "Si", "Si", "C", "C", "C", "C", "C", "C", "C", "Si", "Si", "Si", "Si", "Si", "Si", "Si", "Ni", "Ni", "Ni", "Ni", "Ni", "Ni", "Si", "Si", "Ni", "Ni", "Ni", "Ni", "Ni", "Ni", "Ni", "Ni", "Ni", "Si", "Si", "Si", "Si", "Si", "Si", "Ni", "Ni", "Ni", "Ni", "Ni", "Ni", "Ni", "Ni", "Ni", "Si", "Si", "Si", "Ni", "Ni", "Ni", "Ni", "Ni", "Ni", "Ni", "Ni", "Ni", "Si", "Si", "Si", "Ni", "Ni", "Ni", "Ni", "Ni", "Ni", "Ni", "Ni", "Ni"], "cartesian_positions_angstrom": [[4.67, 4.734, -14.953], [-4.612, 2.964, -14.648], [-0.76, 1.63, -14.892], [0.005, 3.843, -14.719], [2.322, 4.295, -14.887], [1.533, 2.055, -14.877], [-3.845, 5.176, -14.854], [-1.546, 5.639, -14.831], [-2.326, 3.429, -14.835], [-3.064, 1.186, -14.847], [0.788, 6.073, -14.7], [-6.894, 2.537, -14.736], [3.257, 5.172, -12.902], [2.453, 2.787, -12.934], [-2.014, 2.224, -12.922], [-0.532, 6.489, -12.845], [-1.332, 4.387, -12.709], [-0.684, 0.31, -12.725], [0.232, 2.423, -12.701], [-2.979, 6.131, -12.693], [1.141, 4.663, -12.635], [-3.687, 3.904, -12.599], [-4.147, 1.603, -12.477], [-5.995, 3.212, -12.261], [4.643, 4.413, -10.488], [0.01, 1.785, -10.464], [-1.526, 4.433, -10.454], [-4.586, 4.403, -10.414], [1.488, 4.446, -10.409], [-3.14, 1.78, -10.366], [0.029, 7.138, -10.335], [-1.554, 0.882, -9.826], [3.069, 3.549, -9.823], [-6.152, 3.579, -9.723], [-1.52, 6.221, -9.774], [-3.058, 3.548, -9.73], [-0.014, 3.54, -9.732], [1.515, 6.207, -9.687], [-1.544, 0.887, -7.905], [3.072, 3.553, -7.906], [-1.535, 6.219, -7.881], [-6.153, 3.565, -7.846], [-0.008, 3.548, -7.866], [-3.073, 3.554, -7.856], [1.528, 6.216, -7.827], [-0.007, 0.004, -7.252], [1.541, 2.674, -7.237], [3.08, 5.324, -7.252], [-3.08, 5.337, -7.253], [-1.541, 2.654, -7.239], [-4.617, 2.67, -7.222], [-0.011, 5.324, -7.225], [-4.616, 2.667, -5.342], [-3.079, 5.333, -5.357], [-1.54, 2.659, -5.352], [-0.007, 5.327, -5.344], [-0.004, 0.002, -5.356], [1.54, 2.67, -5.35], [3.08, 5.325, -5.356], [-6.157, 3.555, -4.715], [3.078, 3.554, -4.714], [-3.075, 3.555, -4.715], [-1.542, 6.22, -4.715], [-1.54, 0.886, -4.714], [-0.002, 3.551, -4.713], [1.539, 6.215, -4.716], [-6.153, 3.553, -2.831], [3.077, 3.553, -2.831], [-3.077, 3.553, -2.831], [-1.538, 6.217, -2.831], [-1.538, 0.888, -2.831], [0.0, 3.553, -2.831], [1.538, 6.217, -2.831], [0.0, 1.776, -2.204], [1.538, 4.441, -2.204], [-4.615, 4.441, -2.204], [4.615, 4.441, -2.204], [-3.077, 1.776, -2.204], [-1.538, 4.441, -2.204], [0.0, 7.105, -2.204], [0.0, 1.776, -0.317], [1.538, 4.441, -0.317], [-4.615, 4.441, -0.317], [4.615, 4.441, -0.317], [-3.077, 1.776, -0.317], [-1.538, 4.441, -0.317], [0.0, 7.105, -0.317], [-4.615, 2.664, 0.307], [-3.077, 5.329, 0.307], [-1.538, 2.664, 0.307], [0.0, 5.329, 0.307], [0.0, 0.0, 0.307], [1.538, 2.664, 0.307], [3.077, 5.329, 0.307], [-4.615, 2.664, 2.2], [-3.077, 5.329, 2.2], [-1.538, 2.664, 2.2], [0.0, 5.329, 2.2], [0.0, 0.0, 2.2], [1.538, 2.664, 2.2], [3.077, 5.329, 2.2], [0.0, 1.776, 2.831], [1.538, 4.441, 2.831], [-4.615, 4.441, 2.831], [4.615, 4.441, 2.831], [-3.077, 1.776, 2.831], [-1.538, 4.441, 2.831], [0.0, 7.105, 2.831], [-0.003, 1.774, 4.717], [1.536, 4.442, 4.712], [-4.622, 4.442, 4.719], [4.613, 4.439, 4.715], [-3.078, 1.775, 4.718], [-1.54, 4.445, 4.719], [-0.003, 7.108, 4.718], [-6.162, 3.552, 5.357], [3.07, 3.556, 5.342], [-3.082, 3.554, 5.339], [-1.54, 6.225, 5.352], [-1.538, 0.88, 5.348], [0.001, 3.552, 5.338], [1.535, 6.218, 5.342], [-3.087, 3.557, 7.219], [0.002, 3.549, 7.22], [1.527, 6.219, 7.225], [3.067, 3.56, 7.227], [-1.538, 0.879, 7.236], [-1.545, 6.231, 7.243], [-6.167, 3.554, 7.252], [-1.541, 2.658, 7.811], [-3.088, 5.342, 7.837], [-0.012, 5.322, 7.846], [-4.626, 2.664, 7.849], [3.063, 5.339, 7.86], [1.541, 2.667, 7.872], [-0.007, 0.006, 7.932], [-1.544, 2.649, 9.674], [-3.084, 5.347, 9.717], [-4.624, 2.666, 9.734], [-0.028, 5.305, 9.731], [3.052, 5.357, 9.752], [1.549, 2.666, 9.775], [-0.014, 0.004, 9.885], [-3.068, 3.564, 10.267], [-0.015, 3.513, 10.341], [1.476, 6.221, 10.369], [3.085, 3.59, 10.381], [-1.55, 6.174, 10.409], [-1.599, 0.923, 10.439], [-6.11, 3.571, 10.454], [-2.674, 3.595, 12.087], [-0.235, 3.324, 12.206], [3.129, 3.834, 12.241], [1.25, 6.267, 12.233], [-1.57, 5.82, 12.294], [-5.75, 3.591, 12.337], [-1.903, 1.18, 12.363], [-3.984, 2.571, 13.474], [1.602, 2.854, 13.517], [4.881, 4.467, 13.553], [0.12, 4.916, 13.633], [-0.334, 7.262, 13.627], [2.683, 5.481, 13.65], [-0.022, 1.183, 13.788], [-3.828, 4.846, 13.89], [-1.818, 1.595, 15.247], [-2.581, 5.672, 15.59], [1.319, 4.342, 15.682], [-3.292, 3.431, 15.68], [5.942, 5.212, 15.71], [2.02, 6.582, 15.724], [0.477, 2.148, 15.726], [-0.268, 6.062, 15.799], [2.768, 2.502, 15.815], [-1.028, 3.866, 15.719], [-5.626, 2.962, 15.789], [3.593, 4.767, 15.762], [-1.54, 6.56, 17.783], [1.529, 3.0, 17.814], [-3.084, 2.108, 17.707], [0.022, 4.748, 17.785], [-4.586, 3.865, 17.841], [4.604, 5.679, 17.704], [-0.81, 2.546, 17.733], [0.764, 6.987, 17.831], [3.848, 3.445, 17.773], [-2.292, 4.363, 17.717], [0.769, 0.79, 17.787], [2.306, 5.223, 17.768], [-0.528, 1.235, 19.836], [1.022, 5.661, 19.87], [-3.604, 4.778, 19.848], [-0.534, 7.444, 19.831], [2.537, 3.899, 19.828], [-2.081, 3.008, 19.783], [-1.294, 5.226, 19.806], [1.777, 1.671, 19.836], [3.322, 6.119, 19.821], [4.852, 4.34, 19.803], [0.233, 3.443, 19.846], [-4.374, 2.54, 19.89], [-1.031, 3.894, 21.848], [-5.656, 2.999, 21.848], [3.577, 4.781, 21.846], [0.503, 2.127, 21.904], [2.068, 6.555, 21.992], [-2.562, 5.663, 21.86], [5.872, 5.223, 21.86], [1.296, 4.332, 21.95], [-3.329, 3.442, 21.894], [-1.803, 1.681, 21.877], [-0.242, 6.116, 21.879], [2.812, 2.554, 21.87]]}}], "notes_on_the_results": {"notes": ["the search could add or remove atoms at the chemical potentials given, as if from a reservoir, and the interface energy includes what that gained; had the two crystals been their only source, with pure elements left over, the same cells would give 2.00 J/m², or less if those elements reacted in turn"]}, "run_times": ["structure search with the learned potential PET-MAD, 2 runs (213 to 278 atoms): 886 to 1,134 s each on 16 vCPUs (AMD EPYC).", "r²SCAN relaxation in our DFT code (213 atoms): 166 s on 16 vCPUs (Intel Xeon).", "r²SCAN single point in our DFT code (213 atoms): 2,977 s on 16 vCPUs (Intel Xeon)."]}